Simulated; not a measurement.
{"formula": "PtIn6Ga2O8", "space_group": "Fm-3m", "property": "lattice thermal conductivity", "of": {"temperature_K": 600}, "method": {"name": "the phonons' Boltzmann equation with three-phonon, four-phonon and isotope scattering, and wave-like tunnelling between branches, on forces from r²SCAN", "program": "The DFT code, phono3py 4.13 and FourPhonon 1.3, with our own scripts for the force constants", "known_error": "In our test of r²SCAN near 300 K on 7 crystals with such strongly damped phonons, it was typically a factor of 1.4 from the measured value, and mostly too low."}, "notes": ["The crystal is taken as perfectly ordered, and any mixing of its elements on one kind of site, as in a solid solution, would usually lower the conductivity, and greatly if their masses differ widely.", "The conductivity is a mean over directions, for the perfect lattice as it is at 0 K, whether or not that survives to this temperature.", "The force constants were fitted to the forces in 38 randomly displaced supercells, with Born charges found by perturbation theory with r²SCAN.", "The strongest bonds set the cubic forces' share, which says little of a loosely held atom.", "The carriers' medians are weighted by the heat that each mode carries, and that of the free path needn't be the product of the other two. These medians follow whichever modes still carry the heat, so more scattering can raise them.", "Branches are counted from the lowest at each wavevector.", "The phonons' mesh has 343 wavevectors, and a listed mode's share of the heat is that of all its equivalent wavevectors together. The modes nearest Γ also stand for the longer waves that the mesh misses, so their shares, and those of the lowest frequencies, depend on the mesh.", "Tunnelling between branches is in the conductivity, and is left out of the shares of the heat and of the medians.", "The grains' walls are taken to scatter every phonon.", "Wavevectors q are in the reciprocal axes of the conventional cell.", "The values leave out spin–orbit coupling.", "The remaining notes are on the crystal's structure and ground state.", "The gap of an oxide of Zn, Cd, In or tetravalent Sn in r²SCAN is often half the real one.", "With spin–orbit coupling a gap in r²SCAN is usually too narrow, so it needn't be nearer the real one than the gap without."], "caution": "Some of these results are doubtful; see the notes after them.", "values": {"conductivity_W_per_m_K": 5.3, "isotopically_pure_conductivity_W_per_m_K": 5.3, "conductivity_in_100_nm_grains_W_per_m_K": 3.2, "frequency_below_which_heat_is_carried_in_100_nm_grains_cm-1": {"50%": 60, "90%": 138}, "percent_of_heat_by_the_lowest_three_branches_in_100_nm_grains": 69, "lattice_thermal_diffusivity_mm2_per_s": 2.0, "isochoric_heat_capacity_MJ_per_m3_K": 2.66, "heat_carriers": {"median_free_path_nm": 50, "median_speed_km_per_s": 2.9, "median_lifetime_ps": 16, "percent_of_heat_capacity_that_carries_half_the_heat": 0.49}, "frequency_below_which_heat_is_carried_cm-1": {"50%": 52, "90%": 101}, "percent_of_heat_by_frequency_cm-1": {"0 to 40": 24, "40 to 60": 43, "60 to 80": 14, "80 to 100": 8, "100 to 120": 3, "120 to 140": 2, "140 to 160": 2, "over 160": 4}, "percent_of_heat_by_branch": {"1": 28, "2": 28, "3": 24, "4": 1, "5": 1, "6": 7, "7 to 51": 11}, "modes_that_carry_the_most_heat": [{"branch": 3, "at": "q = (2/7, 0, 0)", "equivalent_wavevectors": 6, "frequency_cm-1": 55, "speed_km_per_s": 5.5, "lifetime_ps": 34, "percent_of_heat": 10.3}, {"branch": 1, "at": "q = (1/7, 1/7, 1/7)", "equivalent_wavevectors": 8, "frequency_cm-1": 25, "speed_km_per_s": 3.0, "lifetime_ps": 72, "percent_of_heat": 9.2}, {"branch": 2, "at": "q = (1/7, 1/7, 1/7)", "equivalent_wavevectors": 8, "frequency_cm-1": 25, "speed_km_per_s": 3.0, "lifetime_ps": 72, "percent_of_heat": 9.2}, {"branch": 3, "at": "q = (1/7, 1/7, 1/7)", "equivalent_wavevectors": 8, "frequency_cm-1": 43, "speed_km_per_s": 5.1, "lifetime_ps": 23, "percent_of_heat": 8.5}, {"branch": 3, "at": "q = (2/7, 2/7, 0)", "equivalent_wavevectors": 12, "frequency_cm-1": 70, "speed_km_per_s": 4.8, "lifetime_ps": 12, "percent_of_heat": 4.5}, {"branch": 6, "at": "q = (3/7, 1/7, 1/7)", "equivalent_wavevectors": 24, "frequency_cm-1": 85, "speed_km_per_s": 4.4, "lifetime_ps": 6.9, "percent_of_heat": 4.1}, {"branch": 2, "at": "q = (3/7, 1/7, 1/7)", "equivalent_wavevectors": 24, "frequency_cm-1": 44, "speed_km_per_s": 2.9, "lifetime_ps": 15, "percent_of_heat": 3.9}, {"branch": 2, "at": "q = (2/7, 2/7, 0)", "equivalent_wavevectors": 12, "frequency_cm-1": 44, "speed_km_per_s": 3.0, "lifetime_ps": 24, "percent_of_heat": 3.6}], "heat_capacity_weighted_anharmonic_linewidth_percent_of_frequency": 4.6, "cubic_forces_at_classical_thermal_displacements_percent_of_harmonic": 23, "four_phonon_percent_of_heat_carrying_phonons_scattering": 11, "tunnelling_percent_of_conductivity": 9}, "structure": {"cell": {"a": 10.03}, "sites": [["Pt", "4a", 0, 0, 0], ["In", "24e", 0.2537, 0, 0], ["Ga", "8c", 0.25, 0.25, 0.25], ["O", "32f", 0.3587, 0.3587, 0.3587]], "relaxed_in": "r²SCAN", "starting_structure": "a calculated one from the Materials Project"}, "ground_state": {"method": "r²SCAN", "program": "dft", "energy_above_hull_meV_per_atom": 0, "magnetic_order": "none"}, "notes_on_the_results": {"notes": ["The conductivity would be 12% higher without four-phonon scattering, and unchanged in the relaxation-time approximation.", "Our own correction for the longest sound waves, which phono3py's mesh samples poorly, gives 18% of the conductivity.", "Tunnelling isn't calculated again for the mean values without four-phonon scattering, with one isotope of each element and in grains, but is held at 0.46 W/(m K).", "By the fitted force constants, the lowest optical mode at Γ is 70 cm⁻¹, with 95% of its kinetic energy on In; and the lowest mode of the waves that double the cell, at L, is 67 cm⁻¹, moving the atoms mostly across the wavevector, with 74% of its kinetic energy on In and 15% on Pt.", "At 600 K its phonons are strongly damped. Heat then also shifts their frequencies, which is left out, and can change the value by a third or more.", "A separate calculation of its harmonic spectrum, by frozen waves, found no imaginary mode at its own wavevectors."]}, "run_times": {"this_property": ["Drawing of randomly displaced supercells: 1 s on 4 vCPUs (AMD EPYC).", "r²SCAN single point, 22 runs: from 25 s (51 atoms, 9 k-points) to 5.5 min (51 atoms, 32 k-points) on 4 vCPUs, summing to 28 min.", "r²SCAN single point, 18 runs: from 8 s (51 atoms, 9 k-points) to 1.7 min (85 atoms, 2×2×2 k-mesh) on 16 vCPUs, summing to 6.5 min.", "r²SCAN single point, 2 runs (85 atoms, 9 k-points): 3 to 4 s each on one H100 GPU.", "r²SCAN DFPT permittivity and Born charges with their ground state (17 atoms, 5×5×5 k-mesh, further k-points of its own for the field's response): 3.9 min on 4 vCPUs (Intel Xeon 6975P-C).", "phono3py and FourPhonon, phonon Boltzmann transport with three-phonon scattering and randomly sampled four-phonon processes, after a fit of force constants to given forces (17 atoms, 343 three-phonon q-points): 34 s on 16 vCPUs (AMD EPYC).", "Together these used 4.0 vCPU-hours and 7 s of an H100."]}}